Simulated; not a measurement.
{"formula": "Ag2GeF6", "space_group": "P2_1/c", "property": "refractive index and optical absorption", "method": {"name": "r²SCAN by independent particles, moved to HSE06's gap, without excitons, local fields, phonons or spin–orbit coupling", "program": "dft", "known_error": "In our tests on 54 crystals with direct gaps over 1.2 eV, it missed the refractive index measured below the gap by 3% on average, while Abbe numbers were about a quarter too high, and absorption near the edge was often only half the measured."}, "notes": ["The onsets rest on HSE06's gap, which is too narrow in such halides, and leave out excitons, which lower a real edge and so take back part of that error. In our tests on five, that gap lay from 1.5 eV under the measured edge of absorption to 0.3 above it.", "The remaining notes are on the crystal's structure and ground state.", "The crystal lies 6 meV per atom above another structure of this formula, one from Alexandria in space group P2_1/c too but with its atoms arranged differently.", "r²SCAN puts Cu's and Ag's filled d levels too high, so such a compound's gap is typically 1 to 2 eV too narrow, and can close."], "caution": "Some of these results are doubtful; see the notes after them.", "structure": {"cell": {"a": 5.76, "b": 5.705, "c": 9.539, "beta": 125.2}, "sites": [["Ag", "4e", 0.2754, 0.0441, 0.761], ["Ge", "2a", 0, 0, 0], ["F", "4e", 0.1223, 0.0342, 0.2206], ["F", "4e", 0.2257, 0.7463, 0.0575], ["F", "4e", 0.2872, 0.1852, 0.0399]], "relaxed_in": "r²SCAN", "starting_structure": "a calculated one from the Alexandria database"}, "values": {"refractive_index_at_long_wavelengths": 1.54, "electronic_permittivity": 2.36, "refractive_index_at_589_nm": 1.55, "birefringence_at_long_wavelengths": 0.004, "birefringence_at_589_nm": 0.005, "abbe_number": 67, "onset_of_direct_absorption_at_1_per_μm_eV": 4.88, "onset_above_band_gap_eV": 0.66, "onset_of_direct_absorption_at_10_per_μm_eV": 7.66, "direct_absorption_at_589_nm_per_μm": 0, "efficiency_of_an_ideal_solar_cell_0.5_μm_thick_by_direct_absorption_percent": 0.0}, "ground_state": {"method": "r²SCAN", "program": "dft", "energy_above_hull_meV_per_atom": 6, "magnetic_order": "none"}, "notes_on_the_results": {"notes": ["Every transition is moved up by 1.58 eV, which makes the least direct gap 4.28 eV, as in HSE06. The band gap in HSE06 is 4.22 eV, and without phonons nothing is absorbed between the two.", "The transition across r²SCAN's least direct gap, at Γ, is forbidden or nearly so: its Kane energy 2|p|²/m is under 0.01 eV. No transition at that point up to 3.0 eV higher has a mean Kane energy of 1 eV.", "Direct absorption that is under 1 per μm, but can still matter in a thick piece, begins at the least direct gap of 4.28 eV.", "Some polarisation reaches 1 per μm at 4.85 eV, and at 4.96 eV all of them do, a spread of 0.11 eV. The first polarisation lies along b and the last nearly perpendicular to the ab plane, 90° apart.", "Spin–orbit coupling, which is left out, narrows the least direct gap by 0.12 eV, and may move the onsets by as much."]}, "run_times": {"this_property": ["HSE06 single point (18 atoms, 32 k-points): 19 s on 16 vCPUs (AMD EPYC).", "r²SCAN single point with independent-particle optics, 2 runs (18 atoms, 72 k-points): 21 s (1 k-point for the optics, 29 empty bands) and 6.7 min (55 empty bands) on 4 vCPUs (AMD EPYC).", "Together these used 33 vCPU-minutes."]}}